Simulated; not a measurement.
{"formula": "C8H18N4O3", "space_group": "C2/c", "property": "electric field gradients and quadrupole couplings", "method": {"name": "r²SCAN+rVV10", "program": "dft", "known_error": "In our tests on 74 crystals, 83 quadrupole couplings of various elements lay typically 10% from the measured ones, and within 25% four times in five, though small ones can be far off."}, "notes": ["The gradients are for atoms at rest. Vzz is the tensor's principal value of largest size. A coupling is the size of eQVzz/h, for the isotope's tabulated quadrupole moment Q (Stone, IAEA, INDC(NDS)-0833, 2021). A site's number counts its element's sites in the structure's order.", "Our tests had no ²H, and no ¹⁴N in a molecule. Where water or a CH₃, NH₃ or NH₄ group turns, a measured coupling is an average, and can be far smaller.", "The remaining notes are on the crystal's structure and ground state.", "In a crystal of molecules, the gap in r²SCAN+rVV10 was typically 35 to 45% narrower than by G₀W₀ in our tests."], "caution": "Some of these results are doubtful; see the notes after them.", "structure": {"cell": {"a": 18.894, "b": 4.6, "c": 12.362, "beta": 115.49}, "sites": [["C", "8f", 0.0655, 0.1716, 0.0597], ["C", "8f", 0.1302, 0.0773, 0.4566], ["C", "8f", 0.145, 0.2243, 0.164], ["C", "8f", 0.2076, 0.0208, 0.5638], ["H", "8f", 0.0016, 0.4666, 0.1898], ["H", "8f", 0.0181, 0.0291, 0.6595], ["H", "8f", 0.0506, 0.3584, -0.0017], ["H", "8f", 0.1178, 0.0986, 0.8903], ["H", "8f", 0.132, 0.2835, 0.4139], ["H", "8f", 0.1442, 0.432, 0.2062], ["H", "8f", 0.1585, 0.0478, 0.23], ["H", "8f", 0.222, 0.2042, 0.6265], ["H", "8f", 0.254, -0.0091, 0.5348], ["O", "4e", 0, 0.6047, 0.25], ["O", "8f", 0.2045, 0.2418, 0.1233], ["N", "8f", 0.0055, 0.1471, 0.1029], ["N", "8f", 0.0689, 0.0971, 0.4982]], "relaxed_in": "r²SCAN+rVV10", "starting_structure": "a measured one from the Crystallography Open Database"}, "values": {"sites": {"C1": {"Vzz_1e21_V_per_m2": -2.16, "asymmetry": 0.81}, "C2": {"Vzz_1e21_V_per_m2": 2.29, "asymmetry": 0.19}, "C3": {"Vzz_1e21_V_per_m2": 3.54, "asymmetry": 0.31}, "C4": {"Vzz_1e21_V_per_m2": 3.83, "asymmetry": 0.25}, "H1": {"Vzz_1e21_V_per_m2": 3.15, "asymmetry": 0.14, "isotope": "2H", "quadrupole_coupling_size_MHz": 0.217, "highest_NQR_line_MHz": 0.17}, "H2": {"Vzz_1e21_V_per_m2": 3.04, "asymmetry": 0.16, "isotope": "2H", "quadrupole_coupling_size_MHz": 0.21, "highest_NQR_line_MHz": 0.166}, "H3": {"Vzz_1e21_V_per_m2": 2.53, "asymmetry": 0.04, "isotope": "2H", "quadrupole_coupling_size_MHz": 0.175, "highest_NQR_line_MHz": 0.133}, "H4": {"Vzz_1e21_V_per_m2": 2.51, "asymmetry": 0.04, "isotope": "2H", "quadrupole_coupling_size_MHz": 0.173, "highest_NQR_line_MHz": 0.132}, "H5": {"Vzz_1e21_V_per_m2": 2.71, "asymmetry": 0.05, "isotope": "2H", "quadrupole_coupling_size_MHz": 0.187, "highest_NQR_line_MHz": 0.143}, "H6": {"Vzz_1e21_V_per_m2": 2.7, "asymmetry": 0.07, "isotope": "2H", "quadrupole_coupling_size_MHz": 0.186, "highest_NQR_line_MHz": 0.143}, "H7": {"Vzz_1e21_V_per_m2": 2.55, "asymmetry": 0.07, "isotope": "2H", "quadrupole_coupling_size_MHz": 0.176, "highest_NQR_line_MHz": 0.135}, "H8": {"Vzz_1e21_V_per_m2": 2.58, "asymmetry": 0.06, "isotope": "2H", "quadrupole_coupling_size_MHz": 0.178, "highest_NQR_line_MHz": 0.136}, "H9": {"Vzz_1e21_V_per_m2": 2.7, "asymmetry": 0.08, "isotope": "2H", "quadrupole_coupling_size_MHz": 0.187, "highest_NQR_line_MHz": 0.144}, "O1": {"Vzz_1e21_V_per_m2": -12.6, "asymmetry": 0.79, "isotope": "17O", "quadrupole_coupling_size_MHz": 7.8, "highest_NQR_line_MHz": 2.14}, "O2": {"Vzz_1e21_V_per_m2": -18.9, "asymmetry": 0.87, "isotope": "17O", "quadrupole_coupling_size_MHz": 11.7, "highest_NQR_line_MHz": 3.16}, "N1": {"Vzz_1e21_V_per_m2": -11.1, "asymmetry": 0.52, "Vzz_axis": "at 63° to the line to its nearest atom, an H", "isotope": "14N", "quadrupole_coupling_size_MHz": 5.48, "highest_NQR_line_MHz": 4.82}, "N2": {"Vzz_1e21_V_per_m2": -12.4, "asymmetry": 0.48, "Vzz_axis": "at 78° to its shortest bond (to N)", "isotope": "14N", "quadrupole_coupling_size_MHz": 6.15, "highest_NQR_line_MHz": 5.35}}}, "ground_state": {"method": "r²SCAN+rVV10", "program": "dft", "energy_above_hull_meV_per_atom": 242, "magnetic_order": "none"}, "notes_on_the_results": {"notes": ["By Löwdin's projections, N1's p orbital along the axis of Vzz holds 1.68 electrons, and the two across it 1.13 each on average; N2's p orbital along the axis of Vzz holds 1.68 electrons, and the two across it 1.07 each on average. These counts move charge from anions to cations, so they compare only between sites with like neighbours, and to about 0.03 electron. In our tests such counts followed large changes of a gradient, but not always those of about 10%.", "Where the asymmetry is near 1, Vzz's sign and axis say little.", "The remaining notes are on the crystal's structure and ground state.", "Its volume ends 5% smaller than in the measured structure from which it began. The calculation leaves out thermal and zero-point expansion."]}, "run_times": {"this_property": ["r²SCAN+rVV10 single point with electric field gradients (66 atoms, 96 k-points): 11 s on 16 vCPUs (AMD EPYC).", "r²SCAN+rVV10 single point (66 atoms, 96 k-points): 25 s on 16 vCPUs (AMD EPYC).", "Together these used 9.6 vCPU-minutes."]}}